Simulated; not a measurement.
{"formula": "MnFe4", "space_group": "I4/m", "property": "electric field gradients and quadrupole couplings", "method": {"name": "r²SCAN", "program": "dft", "known_error": "In our tests on 74 crystals, none a known magnet or with a U, 83 quadrupole couplings lay typically 10% from the measured ones, but small ones can be far off, and in four salts with nearly degenerate d orbitals Fe's Mössbauer splittings were mostly 1.6 to 3 times too large."}, "notes": ["The gradients are for atoms at rest. Vzz is the tensor's principal value of largest size. A coupling is the size of eQVzz/h, for the isotope's tabulated quadrupole moment Q (Stone, IAEA, INDC(NDS)-0833, 2021).", "The gradients are those of the magnetic state, whose order, uneven filling of the orbitals or slight distortion can give a site a gradient or an asymmetry that the structure's symmetry forbids. Where it makes a site's atoms differ, the largest is given. An NQR line leaves out the hyperfine field of that order, which would split it.", "The remaining notes are on the crystal's structure and ground state.", "r²SCAN puts the magnetic metals Cr, Fe and Co too low in energy beside many of their compounds, so one that has been made can seem unstable, most of all where that element is among its competing phases.", "r²SCAN can give a metal moments that are too large, or that the real one lacks, and can choose the wrong order."], "caution": "Some of these results are doubtful; see the notes after them.", "values": {"sites": {"Mn": {"Vzz_1e21_V_per_m2": 0.73, "asymmetry": 0.0, "Vzz_axis": "along c (towards a neighbouring Mn)", "isotope": "55Mn", "quadrupole_coupling_size_MHz": 5.84, "highest_NQR_line_MHz": 1.75}, "Fe": {"Vzz_1e21_V_per_m2": 1.77, "asymmetry": 0.43}}}, "structure": {"cell": {"a": 6.538, "c": 2.895}, "sites": [["Mn", "2a", 0, 0, 0], ["Fe", "8h", 0.1893, 0.3891, 0]], "relaxed_in": "r²SCAN", "starting_structure": "a calculated one from the Alexandria database"}, "ground_state": {"method": "r²SCAN", "program": "dft", "energy_above_hull_meV_per_atom": 84, "magnetic_order": "ferromagnetic"}, "notes_on_the_results": {"notes": ["By Löwdin's projections, Mn's d orbitals hold 5.74 electrons, and dxy + dx²−y² − (dxz + dyz)/2 − dz² is +0.01, with z along the axis of Vzz. These counts move charge from anions to cations, so they compare only between sites with like neighbours, and to about 0.03 electron. A positive imbalance makes Vzz more positive, but uneven p orbitals, which aren't counted, often outweigh it.", "At Fe, a coarser mesh of k-points may change the gradient by up to a quarter, or by 0.04 × 10²¹ V/m² where it is small.", "The remaining notes are on the crystal's structure and ground state.", "The crystal's relaxation moved far from the starting structure."]}, "run_times": {"this_property": ["r²SCAN single point with electric field gradients, 2 runs (5 atoms, spin-polarised): 34 s (3,000 k-points) and 61 s (6,591 k-points) on 16 vCPUs (AMD EPYC).", "r²SCAN single point (5 atoms, 1,536 k-points, spin-polarised): 79 s on 4 vCPUs (AMD EPYC).", "Together these used 31 vCPU-minutes."]}}